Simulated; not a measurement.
{"material": "amorphous SiO₂/largely crystalline HfO₂ with an oxide layer of 75% W and 25% Mo", "family": "dipole layers between amorphous silica and largely crystalline hafnia", "design": {"dopant": "W", "codopant": "Mo", "share": 25}, "added_cations_1e14_per_cm2": {"Mo": 1.81, "W": 5.44}, "method": "Learned potentials made this structure. NEP89 quenched the two films, and PET-MAD relaxed them, and then, with every mass set to 25 u, melted the middle of the stack at 5000 K, held it at 3200 K for 4.5 ps, cooled it to 1400 K in 9 ps and then to 100 K, and relaxed it. r²SCAN at 500 eV (PAW, Γ point, dipole correction) then relaxed it for up to 12 steps, towards 0.12 eV/Å. Atoms tagged 0 stayed where the potentials put them, and those tagged 2 moved as one body. The undoped stacks' and crystalline oxides' values were calculated beforehand in the DFT code, with the same PAW files. A threshold shift is the vacuum step of a blank, which is the same stack with a layer of HfO₂, less this stack's.", "check_against_measurements": "This method missed its check: for six elements, differences between mean shifts were 0.32 V off, where 0.25 was allowed and predicting no change gives 0.44. That supports a large change's direction, and not its size. The other quantities are unchecked. No measured shift was compared for Mo. No measured shift was compared for W.", "limits": "There is no silicon channel, gate metal or fixed charge, and the layer was put at the interface by hand. The potentials have no explicit long-range electrostatics. PET-MAD's energies favour large dipoles more than r²SCAN's do, so it probably exaggerates differences between layers. The slab's free faces can set its gap. The melt's height is fixed by an assumed volume for each oxide, which the added thickness mostly repeats.", "note": "This is one small glass. Its step scatters from glass to glass by 0.6 to 1.2 V, depending on the layer, so only the mean of many is a prediction. A state's shares are as the DFT code divides it among the atoms, and another division would give other shares.", "zero_of_the_shifts": "The blank only adds HfO₂ to HfO₂, which should shift nothing, yet its vacuum step lies 0.26 ± 0.05 V from that of the stack with no layer, for an unknown cause. So the zero of these shifts is unsure by about that much, and those from the blank were mostly more negative than the measured ones. This layer's mean shift is negative from the blank and positive from the stack with no layer, so the calculation doesn't show which way it moves a threshold.", "threshold_shift_of_all_cells_V": {"mean": -0.197, "standard_error": 0.074, "cells": 125, "mean_from_the_stack_with_no_layer": 0.069}, "r2SCAN": {"vacuum_step_hafnia_less_silica_eV": -1.682, "slab_gap_eV": 0.9, "highest_filled_state_shares": {"Si": 0.07, "O": 0.92, "Hf": 0.0, "W": 0.0, "Mo": 0.01}, "lowest_empty_state_shares": {"Si": 0.02, "O": 0.39, "Hf": 0.01, "W": 0.58, "Mo": 0.0}, "threshold_shift_V": 0.441, "largest_force_left_eV_per_angstrom": 0.062, "dopants": {"Mo": {"effective_coordination_number": 3.7, "oxygen_bond_angstrom": 1.751, "share_of_its_oxygens_on_Si": 0.38, "share_of_its_oxygens_on_Hf": 0.25}, "W": {"effective_coordination_number": 4.24, "oxygen_bond_angstrom": 1.818, "share_of_its_oxygens_on_Si": 0.15, "share_of_its_oxygens_on_Hf": 0.58}}, "Si_O_Si_bridges": 44, "oxygens_on_one_Si": 8, "O_O_bonds": 0}, "structure_from_the_learned_potentials": {"cell_angstrom": [10.5, 10.5, 31.0], "elements": "Si Si O O O O Si Si O Si Si Si O O Si O O O O O Si Si Si O Si Si O O Si Si O Si O O O O O Si Si O O O O O O O O O O O Si O Si O O O Si O O O Si O O O O O O O O Si Si O O O O O Hf Hf Hf O O O Hf O O O O O Hf O Hf O Hf O O O O Hf O O Hf O Hf Hf Hf O O Hf Hf O Hf O O O O O Hf O O O O O Hf Hf Hf O Hf O Hf O O O O O O Hf O O O O O Hf O Hf O O W W O W O Mo O O O O O O O O O O O O O W O W O O O Mo W O O O", "tags": "11101110100010000010101010011111000100001110011001001010010111100110010111211111121212222121212112221222111211222212111221212112221111222222112111111111111111111111111111111111", "positions_angstrom": [[0.187, 0.538, 11.059], [8.162, 1.012, 9.294], [2.11, 5.797, 9.739], [2.651, 1.291, 7.323], [3.574, 7.923, 13.466], [7.847, 7.43, 12.792], [4.22, 9.125, 12.561], [8.625, 1.405, 6.213], [5.594, 6.596, 11.634], [2.862, 2.906, 7.253], [1.826, 6.92, 8.606], [10.411, 3.842, 6.164], [3.308, 9.201, 11.25], [6.499, 3.457, 7.487], [7.624, 4.631, 7.531], [4.256, 3.054, 6.332], [7.015, 5.874, 6.707], [8.949, 10.359, 5.791], [5.792, 9.048, 12.221], [7.37, 8.236, 5.665], [10.455, 9.706, 13.746], [3.783, 0.12, 7.36], [2.303, 4.188, 9.899], [3.461, 9.398, 6.329], [6.699, 7.78, 11.73], [7.291, 8.768, 8.871], [8.755, 1.414, 7.857], [9.448, 5.401, 13.681], [0.136, 3.526, 11.558], [7.759, 3.925, 10.419], [0.158, 9.856, 12.176], [5.69, 5.163, 12.41], [2.096, 7.242, 5.46], [6.136, 8.044, 7.981], [7.091, 1.838, 5.727], [5.777, 2.088, 13.051], [9.135, 4.276, 7.076], [0.604, 6.722, 5.947], [6.324, 7.329, 6.518], [3.176, 3.6, 8.712], [0.116, 1.926, 11.884], [2.544, 8.006, 16.163], [7.616, 2.356, 9.989], [7.843, 4.937, 9.094], [9.776, 2.42, 5.582], [7.408, 8.063, 10.305], [1.627, 8.36, 9.35], [1.421, 3.504, 6.747], [3.222, 7.095, 7.783], [9.123, 4.072, 11.319], [3.409, 7.758, 6.305], [8.639, 8.682, 7.912], [8.089, 6.132, 13.801], [4.869, 7.239, 5.796], [4.071, 10.474, 13.47], [10.0, 7.893, 5.682], [8.78, 8.806, 6.264], [1.549, 0.33, 10.193], [7.026, 10.352, 9.119], [6.429, 4.222, 11.298], [2.907, 3.858, 12.664], [6.672, 5.288, 13.688], [0.798, 3.622, 10.056], [5.224, 0.85, 7.136], [3.758, 9.966, 8.821], [1.277, 4.164, 12.596], [3.211, 3.603, 11.101], [0.204, 5.249, 5.327], [0.657, 6.54, 7.565], [2.562, 9.591, 9.876], [5.748, 2.313, 6.615], [9.379, 0.374, 10.147], [0.982, 2.427, 21.826], [5.965, 2.455, 21.973], [7.93, 2.47, 25.668], [4.189, 4.831, 12.986], [5.011, 4.37, 21.631], [2.382, 5.675, 20.446], [4.77, 7.691, 21.581], [6.234, 0.538, 15.209], [5.052, 2.815, 15.651], [2.68, 5.975, 25.661], [9.822, 7.84, 21.534], [10.372, 2.473, 25.611], [0.826, 0.699, 19.734], [7.932, 5.969, 25.663], [2.674, 9.474, 25.665], [10.326, 7.726, 23.654], [9.077, 7.722, 25.24], [0.736, 0.432, 14.545], [6.49, 9.47, 24.14], [8.859, 2.423, 21.728], [9.078, 0.719, 25.243], [0.934, 6.008, 21.849], [7.603, 4.217, 23.851], [3.268, 0.996, 20.536], [2.908, 7.657, 20.541], [3.824, 0.721, 25.241], [5.076, 0.72, 23.656], [7.605, 0.718, 23.855], [2.105, 2.474, 19.747], [5.076, 7.719, 23.654], [3.824, 7.723, 25.238], [3.826, 4.222, 25.242], [10.099, 0.797, 21.506], [8.771, 9.663, 21.647], [8.415, 2.205, 14.648], [1.24, 5.975, 24.135], [7.454, 5.772, 20.135], [6.3, 5.978, 22.015], [6.49, 5.969, 24.139], [7.604, 7.721, 23.853], [5.076, 4.22, 23.658], [10.327, 0.721, 23.655], [0.883, 9.543, 22.005], [10.373, 5.974, 25.608], [9.893, 9.938, 18.397], [6.211, 9.432, 22.063], [3.279, 9.174, 18.618], [2.354, 7.725, 23.846], [2.355, 0.724, 23.849], [3.352, 3.813, 20.646], [6.489, 2.467, 24.141], [7.454, 2.474, 20.185], [1.238, 9.474, 24.135], [1.206, 2.378, 16.895], [4.914, 0.553, 21.626], [10.368, 9.474, 25.61], [1.241, 2.473, 24.137], [2.679, 2.474, 25.666], [6.228, 4.106, 20.072], [9.008, 5.909, 21.529], [8.708, 4.084, 19.855], [0.964, 4.196, 19.857], [5.115, 9.47, 25.608], [9.077, 4.218, 25.238], [5.121, 2.47, 25.614], [5.123, 5.974, 25.614], [7.925, 9.47, 25.673], [2.355, 4.223, 23.851], [3.678, 9.464, 21.885], [10.099, 4.177, 21.407], [10.327, 4.219, 23.652], [2.243, 9.589, 20.377], [10.177, 5.612, 16.712], [0.547, 8.267, 14.173], [7.317, 9.534, 20.187], [4.682, 1.563, 14.218], [7.886, 7.761, 20.629], [1.629, 0.894, 16.116], [8.772, 0.696, 19.757], [2.188, 7.425, 14.623], [5.236, 6.522, 19.81], [0.149, 8.56, 19.776], [8.926, 0.572, 16.829], [2.929, 6.221, 18.469], [3.586, 2.63, 18.28], [6.621, 2.385, 18.135], [6.321, 0.712, 20.188], [3.724, 5.91, 22.002], [7.97, 6.351, 18.272], [8.886, 9.918, 14.182], [7.9, 9.236, 18.535], [3.17, 2.564, 13.663], [1.139, 10.176, 17.299], [4.186, 7.555, 18.518], [9.806, 8.347, 17.052], [5.133, 3.128, 17.449], [7.958, 6.848, 15.343], [5.107, 7.598, 17.092], [5.606, 8.841, 19.81], [8.98, 6.773, 16.843], [8.045, 0.677, 15.266], [5.307, 4.812, 17.541], [2.111, 5.751, 14.727], [3.37, 0.824, 15.865]]}, "structure_after_r2SCAN": {"cell_angstrom": [10.5, 10.5, 31.0], "elements": "Si Si O O O O Si Si O Si Si Si O O Si O O O O O Si Si Si O Si Si O O Si Si O Si O O O O O Si Si O O O O O O O O O O O Si O Si O O O Si O O O Si O O O O O O O O Si Si O O O O O Hf Hf Hf O O O Hf O O O O O Hf O Hf O Hf O O O O Hf O O Hf O Hf Hf Hf O O Hf Hf O Hf O O O O O Hf O O O O O Hf Hf Hf O Hf O Hf O O O O O O Hf O O O O O Hf O Hf O O W W O W O Mo O O O O O O O O O O O O O W O W O O O Mo W O O O", "tags": "11101110100010000010101010011111000100001110011001001010010111100110010111211111121212222121212112221222111211222212111221212112221111222222112111111111111111111111111111111111", "positions_angstrom": [[0.186, 0.593, 11.077], [8.16, 1.017, 9.298], [2.13, 5.808, 9.74], [2.651, 1.291, 7.323], [3.515, 7.963, 13.504], [7.79, 7.46, 12.82], [4.163, 9.151, 12.586], [8.625, 1.405, 6.213], [5.56, 6.622, 11.637], [2.862, 2.906, 7.253], [1.826, 6.92, 8.606], [10.411, 3.842, 6.164], [3.284, 9.21, 11.256], [6.499, 3.457, 7.487], [7.624, 4.631, 7.531], [4.256, 3.054, 6.332], [7.015, 5.874, 6.707], [8.949, 10.359, 5.791], [5.74, 9.075, 12.266], [7.37, 8.236, 5.665], [10.38, 9.878, 13.835], [3.783, 0.12, 7.36], [2.292, 4.198, 9.89], [3.461, 9.398, 6.329], [6.655, 7.814, 11.75], [7.291, 8.768, 8.871], [8.755, 1.414, 7.857], [9.461, 5.523, 13.761], [0.109, 3.599, 11.544], [7.733, 3.934, 10.414], [0.154, 9.99, 12.274], [5.668, 5.175, 12.383], [2.096, 7.242, 5.46], [6.136, 8.044, 7.981], [7.091, 1.838, 5.727], [5.643, 2.132, 13.056], [9.135, 4.276, 7.076], [0.604, 6.722, 5.947], [6.324, 7.329, 6.518], [3.176, 3.6, 8.712], [0.129, 2.001, 11.866], [2.544, 8.104, 16.228], [7.606, 2.362, 9.987], [7.843, 4.937, 9.094], [9.776, 2.42, 5.582], [7.372, 8.091, 10.325], [1.622, 8.366, 9.34], [1.421, 3.504, 6.747], [3.222, 7.095, 7.783], [9.084, 4.104, 11.325], [3.409, 7.758, 6.305], [8.639, 8.682, 7.912], [8.064, 6.151, 13.815], [4.869, 7.239, 5.796], [3.964, 10.511, 13.488], [10.0, 7.893, 5.682], [8.78, 8.806, 6.264], [1.537, 0.335, 10.208], [7.026, 10.352, 9.119], [6.377, 4.232, 11.255], [2.862, 3.902, 12.654], [6.672, 5.264, 13.637], [0.77, 3.678, 10.038], [5.224, 0.85, 7.136], [3.758, 9.966, 8.821], [1.249, 4.251, 12.577], [3.165, 3.579, 11.105], [0.204, 5.249, 5.327], [0.657, 6.54, 7.565], [2.552, 9.598, 9.873], [5.748, 2.313, 6.615], [9.375, 0.397, 10.172], [0.574, 2.574, 21.92], [5.575, 2.604, 22.004], [7.516, 2.62, 25.694], [4.159, 4.847, 12.968], [4.622, 4.501, 21.63], [2.02, 5.819, 20.434], [4.391, 7.837, 21.604], [6.102, 0.562, 15.208], [4.916, 2.825, 15.674], [2.266, 6.124, 25.687], [9.443, 7.979, 21.568], [9.958, 2.622, 25.636], [0.488, 0.82, 19.74], [7.518, 6.118, 25.689], [2.26, 9.623, 25.691], [9.912, 7.875, 23.68], [8.663, 7.872, 25.266], [0.519, 0.671, 14.684], [6.076, 9.619, 24.166], [8.49, 2.571, 21.757], [8.664, 0.869, 25.268], [0.564, 6.145, 21.854], [7.189, 4.366, 23.877], [2.913, 1.176, 20.508], [2.546, 7.811, 20.567], [3.41, 0.871, 25.267], [4.662, 0.87, 23.682], [7.191, 0.867, 23.88], [1.818, 2.621, 19.543], [4.663, 7.869, 23.68], [3.41, 7.872, 25.264], [3.412, 4.372, 25.268], [9.768, 0.961, 21.537], [8.387, 9.822, 21.703], [8.239, 2.276, 14.601], [0.826, 6.124, 24.16], [7.088, 5.924, 20.167], [5.911, 6.112, 22.043], [6.076, 6.118, 24.165], [7.19, 7.871, 23.878], [4.662, 4.37, 23.683], [9.914, 0.871, 23.681], [0.505, 9.692, 22.026], [9.959, 6.124, 25.634], [9.568, 10.053, 18.435], [5.83, 9.596, 22.09], [2.969, 9.359, 18.67], [1.94, 7.875, 23.872], [1.941, 0.874, 23.875], [3.0, 3.97, 20.583], [6.075, 2.617, 24.167], [7.128, 2.627, 20.219], [0.824, 9.624, 24.161], [1.126, 2.355, 17.411], [4.539, 0.722, 21.633], [9.954, 9.624, 25.636], [0.827, 2.623, 24.163], [2.265, 2.623, 25.692], [5.866, 4.235, 20.076], [8.634, 6.052, 21.572], [8.36, 4.246, 19.894], [0.625, 4.29, 19.866], [4.701, 9.619, 25.634], [8.663, 4.368, 25.264], [4.707, 2.619, 25.64], [4.709, 6.123, 25.64], [7.512, 9.62, 25.699], [1.941, 4.373, 23.877], [3.308, 9.638, 21.905], [9.756, 4.317, 21.424], [9.913, 4.369, 23.678], [1.907, 9.754, 20.406], [9.924, 5.732, 16.89], [0.534, 8.49, 14.322], [6.977, 9.693, 20.24], [4.562, 1.603, 14.229], [7.514, 7.91, 20.666], [1.409, 0.988, 16.298], [8.445, 0.824, 19.805], [2.132, 7.535, 14.696], [4.906, 6.67, 19.847], [-0.237, 8.673, 19.806], [8.74, 0.734, 16.851], [2.661, 6.377, 18.488], [3.531, 2.821, 18.316], [6.524, 2.55, 18.139], [5.98, 0.868, 20.213], [3.342, 6.042, 21.993], [7.639, 6.506, 18.317], [8.782, 9.993, 14.204], [7.538, 9.409, 18.58], [3.068, 2.619, 13.691], [0.893, 10.158, 17.31], [3.896, 7.748, 18.552], [9.449, 8.488, 17.08], [5.038, 3.294, 17.449], [7.765, 6.83, 15.363], [4.936, 7.802, 17.212], [5.234, 8.992, 19.861], [8.695, 6.868, 16.905], [7.907, 0.758, 15.256], [5.205, 4.982, 17.425], [2.006, 5.868, 14.82], [3.112, 0.839, 15.967]]}, "run_times": ["melt and quench of 2 cells with the learned potential PET-MAD, 64 runs (176 atoms): 2,081 to 5,469 s each on 4 vCPUs (AMD EPYC, Intel Xeon).", "r²SCAN relaxation, 127 runs (176 atoms): 154 to 815 s each on 16 vCPUs (AMD EPYC, Intel Xeon).", "HSE06 single point, 4 runs (176 atoms): 682 to 804 s each on 16 vCPUs (AMD EPYC, Intel Xeon)."]}